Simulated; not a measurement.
{"material": "Ti₂Ga on GaN(10-10)", "family": "contacts to nitride semiconductors", "design": {"semiconductor": "GaN", "face": "(10-10)", "contact": "Ti2Ga"}, "name": "Ti₂Ga on GaN(10-10)", "semiconductor": "GaN", "semiconductor_face": "(10-10)", "contact": "Ti2Ga", "contact_structure": "relaxed from COD 1522382", "contact_space_group": "P6_3/mmc", "spin": "none, so any magnetic order is left out", "terminating_element": null, "segregated_element": null, "method": "Periodic cells of alternating semiconductor and contact, each with two interfaces and its own orientation of the contact, which takes the strain. The learned potential PET-MAD chose each cell's endings and arrangement. Our DFT code then relaxed all but the semiconductor's middle in r²SCAN (PAW, 480 eV). A barrier joins r²SCAN's Fermi level to the bulk's HSE06 band edges through the electrostatic potential in that middle, with spin–orbit coupling in the valence edge. It and the interface energy are means of the cell's two interfaces. The interface energy is against the bulk semiconductor and the strained contact, whose strain energy is the learned potential's, at the chemical potentials given, which are in the middle of any range that is left free, and against the pure element for any added atoms. That with no reservoir has each cell at the potentials that favour it least, of those that the two crystals allow. A relaxation has settled once its forces are under 0.12 eV/Å and the next step promises under 0.03 eV, or once they are under 0.35 eV/Å and two steps have gained under 0.03 eV.", "check_against_measurements": {"summary": "This method failed its comparison with measurements on such contacts. Against published electron barriers of 13 contacts on GaN and AlN, it was 1.16 eV off (root mean square), though studies of n-type and p-type layers differ by more than that among themselves. Within one study, the difference between two contacts was 1.00 eV off, which is worse than the 0.42 eV of predicting none. AlGaN₂, BN, most compounds and interface energies are unchecked. That comparison came before the search was made to favour stoichiometric faces, and a rerun of most of its cases was still worse than predicting none. The calculated gaps of GaN and AlN are 3.15 and 5.61 eV, against a measured 3.43 (Liu et al., MRS Proceedings) and 6.02 (Physical Review B 82, 075208, 2010). So these values are this method's, and aren't known to be a real contact's.", "properties": {}}, "notes": ["every interface is clean and at 0 K; the search lets the outer 3 to 4 Å of each crystal mix, which for a reactive metal can take up most or all of the contact, as that may be only 11 Å thick", "the search is short and can miss the lowest arrangement, and the barriers have no image lowering or band bending", "the k-mesh is shifted to leave out the zone's centre, so states at a band's very edge aren't sampled; a negative barrier means that the Fermi level lies in the band, and its size is rough", "VASP supplied the band edges' small steps from the k-mesh to the true extrema, and the spin–orbit shift", "in choosing the cells, any more or less N than a stoichiometric face has was priced at whichever end of the semiconductor's range of chemical potentials favours it least"], "caution": "Some of these results are doubtful; see the notes after them.", "electron_barrier_eV": 0.65, "hole_barrier_eV": 2.5, "hse06_band_gap_eV": 3.15, "interface_energy_J_per_m2": -0.6, "interface_energy_with_no_reservoir_J_per_m2": 0.03, "values_are": "means over the cells", "cells_without_a_result": 0, "barrier_standard_error_eV": 0.69, "barrier_standard_error_is": "from the difference between a cell's two interfaces", "chemical_potentials_against_the_elements_eV": {"Ga": -0.65, "N": -0.65, "Ti": -0.37}, "cells": [{"contact_face": "(10-10)", "contact_strains_percent": [6.2, -4.8], "area_angstrom2": 49.7, "formula": "Ga53N45Ti28", "electron_barrier_eV": 0.65, "hole_barrier_eV": 2.5, "interface_energy_J_per_m2": -0.6, "rough_electron_barriers_at_the_semiconductors_upper_and_lower_faces_from_the_field_in_its_middle_eV": [-0.04, 1.35], "k_mesh": [6, 4, 1], "largest_force_eV_per_angstrom": 0.105, "relaxation_settled": true, "thickest_mixed_layer_angstrom": 1.0, "contact_atoms": 40, "contact_atoms_over_3.6_angstrom_from_the_semiconductors": 19, "structure_from_the_learned_potential": {"lattice_angstrom": [[0.0, 5.194, 0.0], [-9.565, 0.0, 0.0], [3.135, -0.223, 33.351]], "species": ["Ga", "Ga", "Ti", "Ti", "Ga", "Ga", "Ti", "Ti", "Ti", "N", "N", "Ti", "Ti", "Ti", "Ga", "N", "Ga", "Ga", "Ga", "Ga", "N", "Ga", "N", "N", "N", "N", "Ga", "N", "Ga", "Ga", "Ga", "N", "Ga", "N", "Ga", "N", "Ga", "N", "Ga", "N", "Ga", "N", "Ga", "N", "Ga", "N", "Ga", "N", "Ga", "N", "Ga", "N", "Ga", "N", "Ga", "N", "Ga", "N", "Ga", "N", "Ga", "N", "Ga", "N", "Ga", "N", "Ga", "N", "Ga", "N", "Ga", "N", "Ga", "N", "Ga", "N", "Ga", "N", "Ga", "Ga", "Ga", "N", "N", "N", "N", "Ga", "Ga", "Ga", "N", "N", "Ga", "N", "N", "N", "Ti", "Ti", "Ti", "N", "N", "N", "Ga", "Ti", "Ti", "Ti", "Ga", "Ga", "Ti", "Ti", "Ga", "Ga", "Ti", "Ti", "Ti", "Ti", "Ti", "Ti", "Ga", "Ga", "Ga", "Ga", "Ti", "Ti", "Ti", "Ti", "Ti", "Ti"], "cartesian_positions_angstrom": [[-9.247, 3.117, -13.634], [-4.033, 3.561, -13.456], [-4.497, 0.972, -13.478], [-9.341, 0.507, -12.637], [-2.331, 0.665, -12.313], [-6.745, 0.831, -12.229], [-1.429, 3.245, -11.618], [-5.237, 2.867, -11.321], [-8.038, 3.133, -11.324], [-9.492, 4.451, -10.784], [-6.449, 4.193, -10.528], [-4.721, 0.287, -10.263], [-1.413, 0.481, -9.982], [-7.92, 0.293, -9.963], [-3.196, 2.666, -9.372], [-3.157, 0.568, -9.14], [-9.488, 2.392, -9.064], [-6.454, 2.3, -9.03], [-9.547, 0.058, -7.41], [-6.389, 5.22, -7.403], [-3.195, 3.209, -7.42], [-3.191, 5.152, -7.31], [-6.379, 3.254, -7.341], [-9.559, 3.279, -7.342], [-4.79, 0.628, -6.443], [-1.59, 0.636, -6.439], [-1.61, 2.595, -6.459], [-7.968, 0.657, -6.412], [-4.769, 2.587, -6.451], [-7.969, 2.612, -6.402], [-4.787, -0.003, -4.59], [-4.779, 3.233, -4.614], [-1.589, -0.002, -4.591], [-1.598, 3.234, -4.617], [-7.971, 0.002, -4.58], [-7.972, 3.247, -4.586], [-6.377, 2.599, -3.682], [-6.377, 0.642, -3.682], [-3.188, 2.599, -3.682], [-3.188, 0.642, -3.682], [0.0, 2.599, -3.682], [0.0, 0.642, -3.682], [-3.188, 0.002, -1.841], [-3.188, 3.239, -1.841], [0.0, 0.002, -1.841], [0.0, 3.239, -1.841], [-6.377, 0.002, -1.841], [-6.377, 3.239, -1.841], [-4.783, 2.599, -0.92], [-4.783, 0.642, -0.92], [-1.594, 2.599, -0.92], [-1.594, 0.642, -0.92], [-7.971, 2.599, -0.92], [-7.971, 0.642, -0.92], [-1.594, 0.002, 0.92], [-1.594, 3.239, 0.92], [-7.971, 0.002, 0.92], [-7.971, 3.239, 0.92], [-4.783, 0.002, 0.92], [-4.783, 3.239, 0.92], [-3.188, 2.599, 1.841], [-3.188, 0.642, 1.841], [0.0, 2.599, 1.841], [0.0, 0.642, 1.841], [-6.377, 2.599, 1.841], [-6.377, 0.642, 1.841], [0.0, 0.002, 3.682], [0.0, 3.239, 3.682], [-6.377, 0.002, 3.682], [-6.377, 3.239, 3.682], [-3.188, 0.002, 3.682], [-3.188, 3.239, 3.682], [-1.594, 2.602, 4.586], [-1.595, 0.641, 4.645], [-7.971, 2.598, 4.568], [-7.976, 0.645, 4.604], [-4.782, 2.598, 4.572], [-4.777, 0.644, 4.607], [-7.968, 5.19, 6.404], [-4.781, 5.19, 6.408], [-1.595, 5.201, 6.463], [-7.974, 3.241, 6.424], [-4.782, 3.238, 6.433], [-1.594, 3.242, 6.47], [-6.376, 0.645, 7.301], [-6.38, 2.592, 7.325], [-9.542, 2.628, 7.335], [-3.21, 2.625, 7.342], [-9.545, 0.654, 7.42], [-3.206, 0.652, 7.429], [-6.364, 5.182, 9.088], [-6.401, 3.245, 9.159], [-9.481, 3.307, 9.217], [-3.254, 3.305, 9.225], [-9.455, 0.108, 9.313], [-3.263, 0.095, 9.328], [-1.581, 2.738, 10.116], [-1.567, 0.753, 10.126], [-4.89, 0.666, 10.141], [-7.812, 0.74, 10.155], [-4.822, 2.665, 10.281], [-7.889, 2.663, 10.325], [-6.148, 0.618, 11.894], [-1.334, 0.544, 12.189], [-6.054, 3.2, 12.36], [-1.12, 3.15, 12.485], [-3.581, 3.126, 13.301], [-8.336, 3.164, 13.452], [-3.652, 0.536, 13.568], [-8.429, 0.573, 13.562], [-5.988, 4.477, 14.712], [-1.225, 4.453, 14.814], [-5.984, 1.848, 14.744], [-1.227, 1.852, 14.815], [-3.672, 0.548, 16.195], [-8.323, 0.556, 16.143], [-3.597, 3.148, 16.038], [-8.428, 3.153, 16.091], [-6.017, 0.606, 17.582], [-1.193, 0.567, 17.296], [-5.998, 3.225, 17.215], [-1.254, 3.162, 17.38], [-8.32, 4.421, 18.662], [-3.715, 4.412, 18.757], [-8.421, 1.84, 18.67], [-3.681, 1.86, 18.767]]}, "structure_relaxed_in_r2scan": {"lattice_angstrom": [[0.0, 5.194, 0.0], [-9.565, 0.0, 0.0], [3.085, -0.175, 33.266]], "species": ["Ga", "Ga", "Ti", "Ti", "Ga", "Ga", "Ti", "Ti", "Ti", "N", "N", "Ti", "Ti", "Ti", "Ga", "N", "Ga", "Ga", "Ga", "Ga", "N", "Ga", "N", "N", "N", "N", "Ga", "N", "Ga", "Ga", "Ga", "N", "Ga", "N", "Ga", "N", "Ga", "N", "Ga", "N", "Ga", "N", "Ga", "N", "Ga", "N", "Ga", "N", "Ga", "N", "Ga", "N", "Ga", "N", "Ga", "N", "Ga", "N", "Ga", "N", "Ga", "N", "Ga", "N", "Ga", "N", "Ga", "N", "Ga", "N", "Ga", "N", "Ga", "N", "Ga", "N", "Ga", "N", "Ga", "Ga", "Ga", "N", "N", "N", "N", "Ga", "Ga", "Ga", "N", "N", "Ga", "N", "N", "N", "Ti", "Ti", "Ti", "N", "N", "N", "Ga", "Ti", "Ti", "Ti", "Ga", "Ga", "Ti", "Ti", "Ga", "Ga", "Ti", "Ti", "Ti", "Ti", "Ti", "Ti", "Ga", "Ga", "Ga", "Ga", "Ti", "Ti", "Ti", "Ti", "Ti", "Ti"], "cartesian_positions_angstrom": [[-9.213, 3.078, -13.629], [-3.888, 3.685, -13.361], [-4.492, 1.133, -13.454], [-9.308, 0.462, -12.63], [-2.325, 0.604, -12.338], [-6.753, 0.935, -12.253], [-1.436, 3.225, -11.594], [-5.154, 2.931, -11.27], [-7.996, 3.178, -11.346], [-9.469, 4.428, -10.737], [-6.431, 4.243, -10.51], [-4.748, 0.362, -10.255], [-1.395, 0.439, -9.982], [-7.93, 0.326, -9.98], [-3.152, 2.658, -9.341], [-3.156, 0.574, -9.133], [-9.492, 2.428, -9.105], [-6.47, 2.349, -9.046], [-9.542, 0.056, -7.437], [-6.405, 5.235, -7.437], [-3.189, 3.214, -7.401], [-3.193, 5.16, -7.316], [-6.381, 3.263, -7.333], [-9.56, 3.271, -7.346], [-4.799, 0.636, -6.441], [-1.587, 0.641, -6.434], [-1.604, 2.598, -6.461], [-7.976, 0.662, -6.404], [-4.771, 2.594, -6.458], [-7.974, 2.619, -6.412], [-4.79, -0.001, -4.608], [-4.78, 3.236, -4.601], [-1.586, -0.0, -4.606], [-1.596, 3.237, -4.602], [-7.972, 0.004, -4.596], [-7.972, 3.247, -4.574], [-6.377, 2.599, -3.682], [-6.377, 0.642, -3.682], [-3.188, 2.599, -3.682], [-3.188, 0.642, -3.682], [0.0, 2.599, -3.682], [0.0, 0.642, -3.682], [-3.188, 0.002, -1.841], [-3.188, 3.239, -1.841], [0.0, 0.002, -1.841], [0.0, 3.239, -1.841], [-6.377, 0.002, -1.841], [-6.377, 3.239, -1.841], [-4.783, 2.599, -0.92], [-4.783, 0.642, -0.92], [-1.594, 2.599, -0.92], [-1.594, 0.642, -0.92], [-7.971, 2.599, -0.92], [-7.971, 0.642, -0.92], [-1.594, 0.002, 0.92], [-1.594, 3.239, 0.92], [-7.971, 0.002, 0.92], [-7.971, 3.239, 0.92], [-4.783, 0.002, 0.92], [-4.783, 3.239, 0.92], [-3.188, 2.599, 1.841], [-3.188, 0.642, 1.841], [0.0, 2.599, 1.841], [0.0, 0.642, 1.841], [-6.377, 2.599, 1.841], [-6.377, 0.642, 1.841], [0.0, 0.002, 3.682], [0.0, 3.239, 3.682], [-6.377, 0.002, 3.682], [-6.377, 3.239, 3.682], [-3.188, 0.002, 3.682], [-3.188, 3.239, 3.682], [-1.594, 2.599, 4.606], [-1.594, 0.637, 4.636], [-7.972, 2.596, 4.579], [-7.976, 0.644, 4.592], [-4.779, 2.594, 4.585], [-4.774, 0.64, 4.598], [-7.974, 5.189, 6.415], [-4.751, 5.186, 6.426], [-1.588, 5.2, 6.493], [-7.963, 3.239, 6.412], [-4.767, 3.232, 6.423], [-1.587, 3.235, 6.468], [-6.366, 0.635, 7.274], [-6.367, 2.58, 7.326], [-9.528, 2.615, 7.35], [-3.202, 2.598, 7.368], [-9.539, 0.646, 7.417], [-3.189, 0.631, 7.442], [-6.344, 5.156, 9.07], [-6.381, 3.224, 9.133], [-9.454, 3.347, 9.181], [-3.253, 3.309, 9.202], [-9.441, 0.124, 9.371], [-3.251, 0.071, 9.414], [-1.559, 2.776, 10.088], [-1.574, 0.834, 10.124], [-4.895, 0.649, 10.127], [-7.774, 0.726, 10.144], [-4.816, 2.647, 10.324], [-7.89, 2.669, 10.295], [-6.225, 0.576, 11.856], [-1.4, 0.568, 12.148], [-6.102, 3.179, 12.361], [-1.207, 3.188, 12.472], [-3.642, 3.206, 13.261], [-8.416, 3.188, 13.386], [-3.72, 0.601, 13.508], [-8.522, 0.593, 13.517], [-6.056, 4.511, 14.668], [-1.291, 4.469, 14.78], [-6.044, 1.862, 14.746], [-1.294, 1.893, 14.775], [-3.737, 0.547, 16.145], [-8.379, 0.589, 16.118], [-3.636, 3.156, 15.977], [-8.498, 3.184, 16.026], [-6.059, 0.641, 17.553], [-1.266, 0.584, 17.245], [-6.046, 3.265, 17.14], [-1.301, 3.176, 17.373], [-8.308, 4.491, 18.565], [-3.713, 4.444, 18.739], [-8.433, 1.899, 18.598], [-3.76, 1.871, 18.601]]}}], "notes_on_the_results": {"notes": ["in cell 1 one or more of the contact's atoms have at least four N neighbours, as in their nitride, which the mixed layer's thickness can miss; the barrier is that of this reacted interface", "at electron barriers under 0.29 eV the Fermi level is inside r²SCAN's own conduction band, whose electrons may hold the barrier up", "a negative interface energy may mean that the two crystals gain by reacting, or may come from where a free chemical potential was put in its range. The barrier is that of the arrangements found, and another search could give a different one", "the search could add or remove atoms at the chemical potentials given, as if from a reservoir, and the interface energy includes what that gained; had the two crystals been their only source, with pure elements left over, the same cells would give 0.03 J/m², or less if those elements reacted in turn"]}, "run_times": ["structure search with the learned potential PET-MAD, 2 runs (126 to 196 atoms): 587 to 1,367 s each on 16 vCPUs (AMD EPYC).", "r²SCAN relaxation in our DFT code (126 atoms): 341 s on 16 vCPUs (Intel Xeon).", "r²SCAN single point in our DFT code (126 atoms): 698 s on 16 vCPUs (AMD EPYC)."]}